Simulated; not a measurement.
{"formula": "Ca2AuZn2As3", "space_group": "P6_3/mmc", "property": "electric field gradients and quadrupole couplings", "method": {"name": "r²SCAN", "program": "dft", "known_error": "These runs use's own PAW data, which differ from the ground state's."}, "notes": ["The gradients are for atoms at rest. Vzz is the tensor's principal value of largest size. A coupling is the size of eQVzz/h, for the isotope's tabulated quadrupole moment Q (Stone, IAEA, INDC(NDS)-0833, 2021). A site's number counts its element's sites in the structure's order.", "Spin–orbit coupling is left out, which can move the gradients at and beside Au. In our tests it moved some heavy elements' by next to nothing, and Bi's in Bi₂Se₃ by over half."], "caution": "Some of these results are doubtful; see the notes after them.", "structure": {"cell": {"a": 4.289, "c": 21.811}, "sites": [["Ca", "4e", 0, 0, 0.1572], ["Au", "2c", "1/3", "2/3", 0.25], ["Zn", "4f", "1/3", "2/3", 0.5422], ["As", "2d", "1/3", "2/3", 0.75], ["As", "4f", "1/3", "2/3", 0.0754]], "relaxed_in": "r²SCAN", "starting_structure": "a calculated one, made by putting other elements into a structure from the Materials Project or the Crystallography Open Database and relaxing it with the learned potential PET-OMat"}, "values": {"sites": {"Ca": {"Vzz_1e21_V_per_m2": 0.01}, "Au": {"Vzz_1e21_V_per_m2": 48.2, "asymmetry": 0.0, "Vzz_axis": "along c", "isotope": "197Au", "quadrupole_coupling_size_MHz": 637, "highest_NQR_line_MHz": 319}, "Zn": {"Vzz_1e21_V_per_m2": -0.94, "asymmetry": 0.0, "isotope": "67Zn", "quadrupole_coupling_size_MHz": 2.78, "highest_NQR_line_MHz": 0.834}, "As1": {"Vzz_1e21_V_per_m2": -12.7, "asymmetry": 0.0, "isotope": "75As", "quadrupole_coupling_size_MHz": 95.2, "highest_NQR_line_MHz": 47.6}, "As2": {"Vzz_1e21_V_per_m2": -4.35, "asymmetry": 0.0, "isotope": "75As", "quadrupole_coupling_size_MHz": 32.7, "highest_NQR_line_MHz": 16.3}}}, "ground_state": {"method": "r²SCAN", "program": "dft", "energy_above_hull_meV_per_atom": 23, "magnetic_order": "none"}, "notes_on_the_results": {"notes": ["By Löwdin's projections in the DFT code, Au's d orbitals hold 9.63 electrons, and dxy + dx²−y² − (dxz + dyz)/2 − dz² is −0.07, with z along the axis of Vzz. These counts move charge from anions to cations, so they compare only between sites with like neighbours, and to about 0.03 electron. A positive imbalance makes Vzz more positive, but uneven p orbitals, which aren't counted, often outweigh it.", "The gradient at Au is less sure than the known error says. Those of linear gold(I) were 11 to 38% too small, and those of square-planar gold(III) up to 1.9 mm/s off, most of all where the measured one is near zero.", "At Ca, Zn, As1 and As2, a coarser mesh of k-points may change the gradient by up to a quarter, or by 0.04 × 10²¹ V/m² where it is small.", "At Ca the asymmetry comes out as 0.00, and 43Ca's coupling and highest NQR line as 0.007 and 0.0015 MHz. Only Vzz is given as a value, and it shows only that the gradient is near zero, since in a metal so small a one may be mostly the k-mesh's noise.", "The remaining notes are on the crystal's structure and ground state.", "The ground state's bands, in r²SCAN, touch or overlap only slightly, and that functional can close a real gap."]}, "run_times": {"this_property": ["r²SCAN single point with electric field gradients (16 atoms, 675 k-points): 45 s on 4 vCPUs (Intel Xeon).", "r²SCAN single point with electric field gradients on a coarser k-mesh as a check (16 atoms, 432 k-points): 87 s on 4 vCPUs (Intel Xeon).", "r²SCAN single point (16 atoms, 432 k-points): 17 s on 16 vCPUs (AMD EPYC).", "Together these used 13 vCPU-minutes."]}}